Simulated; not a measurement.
{"formula": "GdAg", "space_group": "Pm-3m", "property": "magnetic ground state among collinear orders", "method": {"name": "r²SCAN", "program": "dft", "known_error": "On compounds whose moments are Gd's in our tests, it told rightly whether a magnet has a net moment or is an antiferromagnet in 74 of 88, and gave a net moment to 14 of the 68 antiferromagnets. Its competing phases and elements may have used one too. Put on one zero, their energies agreed within 0.13 meV per atom in nine of ten, but about one magnetic run in fifty ended in another state."}, "notes": ["The moments are spins alone, and a site's is that within a sphere whose radius is about 0.4 of its atom's shortest bond.", "r²SCAN can choose the wrong magnetic order in a metal."], "caution": "Some of these results are doubtful; see the notes after them.", "values": {"magnetic_order": "antiferromagnetic", "kind_of_order_is_decided_in_this_method": true, "net_moment_μB_per_formula_unit": 0.0, "site_moments_μB": {"Gd": [7.26, -7.26]}, "list_of_orders": [{"order": "the ground state's order (spins opposed in 2/3 of the Gd–Gd pairs at 3.65 Å)", "energy_meV_per_magnetic_atom": -52}, {"order": "spins opposed in 1/3 of the Gd–Gd pairs at 3.65 Å", "energy_meV_per_magnetic_atom": -6.1}, {"order": "parallel spins", "energy_meV_per_magnetic_atom": 0}, {"order": "spins opposed in all of the Gd–Gd pairs at 3.65 Å", "energy_meV_per_magnetic_atom": 8.5}]}, "structure": {"cell": {"a": 3.658}, "sites": [["Gd", "1a", 0, 0, 0], ["Ag", "1b", 0.5, 0.5, 0.5]], "relaxed_in": "r²SCAN", "starting_structure": "a measured one from the Crystallography Open Database"}, "measured": ["The measured magnetic order is antiferromagnetic, by magnetisation measurements (Sekizawa and Yasukochi, Journal of the Physical Society of Japan, 1966).", "A real order can be non-collinear, or repeat over a longer distance than any of the few arrangements that are calculated."], "ground_state": {"method": "r²SCAN", "program": "dft", "energy_above_hull_meV_per_atom": 0}, "notes_on_the_results": {"notes": ["By their coarse meshes of k-points, the list's energies can be several meV off.", "Spins are opposed in 2/3 of the Gd–Gd pairs at 3.66 Å and in 2/3 at 5.17 Å. The spins form alternating (110) layers, 2.6 Å apart.", "This is the lowest state found from four collinear starts. The list's distances and energies, per Gd, are from rougher runs with fewer k-points, on the structure relaxed from parallel spins. With the two compared states relaxed and with the full k-points, this state lies 50 meV per Gd below parallel spins.", "In its magnetic order, a distortion strains the crystal by up to 1.1%, which is averaged out in the structure that is given."]}}